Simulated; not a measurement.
{"formula": "BeIn2Se4", "space_group": "I-42m", "property": "refractive index and optical absorption", "method": {"name": "r²SCAN+rVV10 by independent particles, moved to HSE06's gap, without excitons, local fields, phonons or spin–orbit coupling", "program": "dft", "known_error": "In our tests on 54 crystals with direct gaps over 1.2 eV, it missed the refractive index measured below the gap by 3% on average, while Abbe numbers were about a quarter too high, and absorption near the edge was often only half the measured."}, "notes": ["The onsets share the error of HSE06's gap. In our tests on 150 semiconductors to which it gave 1 to 4 eV, HSE06 missed the measured gap by 0.3 eV on average, and was up to about 1 eV too narrow in ionic ones.", "The remaining notes are on the crystal's structure and ground state.", "The gap in r²SCAN+rVV10 is typically 20 to 30% too narrow, by our tests."], "caution": "Some of these results are doubtful; see the notes after them.", "structure": {"cell": {"a": 5.781, "c": 10.726}, "sites": [["Be", "2a", 0, 0, 0], ["In", "4d", 0, 0.5, 0.25], ["Se", "8i", 0.2413, 0.2413, 0.1011]], "relaxed_in": "r²SCAN+rVV10", "starting_structure": "a calculated one, made by putting other elements into a structure from the Materials Project or the Crystallography Open Database and relaxing it with the learned potential PET-OMat"}, "values": {"refractive_index_at_long_wavelengths": 2.58, "electronic_permittivity": 6.64, "refractive_index_at_589_nm": 2.88, "refractive_index_at_589_nm_by_polarisation": {"across c": 2.88, "along c": 2.87}, "birefringence_at_long_wavelengths": 0.051, "birefringence_at_589_nm": 0.001, "abbe_number": null, "onset_of_direct_absorption_at_1_per_μm_eV": 2.04, "onset_above_band_gap_eV": 0.04, "onset_of_direct_absorption_at_10_per_μm_eV": 3.02, "direct_absorption_at_589_nm_per_μm": 1.6, "efficiency_of_an_ideal_solar_cell_0.5_μm_thick_by_direct_absorption_percent": 20.7}, "ground_state": {"method": "r²SCAN+rVV10", "program": "dft", "energy_above_hull_meV_per_atom": 0, "magnetic_order": "none"}, "notes_on_the_results": {"notes": ["Every transition is moved up by 0.46 eV, which makes the least direct gap 1.99 eV, as in HSE06. That is also its band gap.", "The transition across r²SCAN+rVV10's least direct gap, at Γ, is allowed: its Kane energy 2|p|²/m is 5.68 eV, as a mean over polarisations (8.5 across c and 0.00 along c). That is summed over the 2 transitions within about 0.03 eV of the lowest.", "Some polarisation reaches 1 per μm at 2.02 eV, and at 2.43 eV all of them do, a spread of 0.42 eV. By axis, it is first reached at 2.02 eV across c and 2.43 eV along c.", "Up to 9 eV, the mean ε₂, smoothed by 0.1 eV, has a peak of 9.7 at 7.1 eV.", "Light of 589 nm lies above the direct gap, so the index there is the real part of a complex one, which we haven't tested and which can change fast with the wavelength. The mean index rises by 0.1723 from 656 to 486 nm, for an Abbe number of 10.9, which doesn't count, since the crystal absorbs at or near those wavelengths.", "Sunlight (AM1.5G) offers 14.7 mA/cm² above the band gap of 1.99 eV, of which a film 500 nm thick on a mirror, with no reflection at its front, absorbs 13.3. With only the radiative loss of a perfect absorber with that gap, a film's efficiency would be 20.7%.", "Spin–orbit coupling, which is left out, narrows the least direct gap by 0.15 eV, and may move the onsets by as much."]}, "run_times": {"this_property": ["HSE06 single point with band energies (7 atoms, 75 k-points, bands at 4 k-points): 17 s on 16 vCPUs (Intel Xeon 6975P-C).", "r²SCAN+rVV10 single point with independent-particle optics (7 atoms, 5×5×5 k-mesh, 80 bands, k·p interpolation between the k-points): 38 s on 4 vCPUs (Intel Xeon).", "r²SCAN+rVV10 single point with independent-particle optics (7 atoms, 5×5×5 k-mesh, 1 k-point for the optics, 13 empty bands): 30 s on 4 vCPUs (Intel Xeon).", "Together these used 9.1 vCPU-minutes."]}}